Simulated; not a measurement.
{"formula": "BaRh2Si9", "space_group": "C2/c", "property": "point defect", "of": {"defect": "Si vacancy", "site": ["Si", "4e", 0, 0.7504, 0.25]}, "method": {"name": "r²SCAN supercell at one k-point, searched from several starting structures in PBEsol, corrected for its size, and set against HSE06's band edges", "program": "VASP 6.6.1, with our DFT code for the band edges and the permittivity, and pydefect 0.10.1 for the correction"}, "notes": ["The remaining notes are on the crystal's structure and ground state.", "In an intermetallic compound, boride, carbide or silicide of a transition metal, the gap in r²SCAN can be too wide as well as too narrow."], "values": {"host_band_gap_eV": 0.34, "stable_charges": [0], "transition_levels": [], "formation_energy_with_fermi_level_at_valence_band_top_eV": {"0": 1.09}, "formation_energy_with_fermi_level_in_mid_gap_eV": 1.09, "growth_for_these_energies": {"favours_the_defect": "most", "chemical_potentials_from_elements_at_0_K_eV": {"Si": 0.0}, "in_equilibrium_with": ["the phases into which the crystal would decompose, in its place", "elemental Si"]}}, "structure": {"cell": {"a": 6.235, "b": 21.366, "c": 6.249, "beta": 90.36}, "sites": [["Ba", "4e", 0, 0.1869, 0.25], ["Rh", "4e", 0, 0.569, 0.25], ["Rh", "4e", 0, 0.9318, 0.25], ["Si", "4e", 0, 0.7504, 0.25], ["Si", "8f", 0.0006, 0.3402, 0.5248], ["Si", "8f", 0.1264, 0.0435, 0.1113], ["Si", "8f", 0.128, 0.4555, 0.3889], ["Si", "8f", 0.2267, 0.159, 0.7528]], "relaxed_in": "r²SCAN", "starting_structure": "a calculated one from the Materials Project"}, "ground_state": {"method": "r²SCAN", "program": "our DFT code", "energy_above_hull_meV_per_atom": 11, "magnetic_order": "none"}, "notes_on_the_results": {"notes": ["Charges from +2 to −2 were calculated, in a supercell of 96 atoms whose images lie 12.5 Å apart. There, at one mean-value k-point, away from Γ, VASP relaxed 15 defect structures with PBEsol, and then, with r²SCAN, the best at each charge that the defect held. A relaxation stops, often at its first step in the second functional, once it is predicted to gain under 4 meV more in the first or 8 meV in the second, and that gain is counted. One that runs out of steps may have up to 50 meV left. The size correction (after Kumagai and Oba) uses a static permittivity of 30 to 45 by axis, from our DFT code's perturbation theory with r²SCAN. That functional gives this crystal a direct gap of only 0.30 eV, so the permittivity is a rough one, from a coarse k-mesh that avoids the points of high symmetry. Of three sites it is on the one that is lowest at a charge of 0, by 1.03 and 1.25 eV in PBEsol. Its other charges were started only there, and on another site its levels may differ. Of the five sites that Si has, only three were calculated.", "Aligned by the mean electrostatic potential, HSE06's valence-band top lies 0.20 eV below r²SCAN's, and its conduction-band bottom level with r²SCAN's, whose gap is 0.14 eV with the supercell's settings. Unless it is said below, a deep level stays put while those edges move, so its depth changes by that edge's shift.", "The defect is neutral at every Fermi level, with no level in the gap.", "At a charge of 0, its 4 nearest Si (at first 2.39 Å away) move about 0.05 Å inwards.", "These energies put the crystal 11 meV per atom above its competing phases of other formulas, which is within the functional's error, so it is taken as level with them, which narrows the chemical potentials' range or fixes them."], "on_the_method": {"known_error": "This sort of defect wasn't checked systematically, but donors' levels deeper than 0.1 eV were 0.4 eV from measured ones on average, and anion vacancies' 0.6 eV; formation energies were 0.5 eV off for Schottky and Frenkel pairs, nearly all in halides, and a like calculation of neutral oxygen vacancies was 0.8 eV off."}}, "run_times": {"this_property": ["Our DFT code, r²SCAN single point (24 atoms, 24 k-points): 6 s on 4 vCPUs (AMD EPYC 9R45).", "Our DFT code, HSE06 single point with band energies, 3 runs (24 atoms, 36 k-points): from 2.4 min (bands at 5 k-points) to 3.9 min (bands at 10 k-points) on 32 vCPUs, summing to 8.8 min.", "Our DFT code, r²SCAN single point with band energies (24 atoms, 48 k-points, bands at 4 k-points): 24 s on 4 vCPUs (Intel Xeon Platinum 8375C).", "Our DFT code, r²SCAN DFPT permittivity and Born charges with their ground state (24 atoms, 36 k-points): 35 min on 4 vCPUs (Intel Xeon).", "Our DFT code, r²SCAN DFPT Γ-point phonons with their ground state (24 atoms, 36 k-points): 3.8 min on one H100 GPU.", "pydefect, finite-size charge corrections, 10 runs: 2 to 4 s each on 4 vCPUs, summing to 28 s.", "Its runs, timed or not, include those on the perfect crystal, and any on an element, but not those behind its hull of competing phases."]}}